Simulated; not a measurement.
{"material": "amorphous Ga₂O₃", "defect": "F in place of O", "method": "These results are calculated by density functional theory, in the hybrid HSE06 unless a key names another functional. The film is modelled by 6 periodic cells, with no surface, which were chosen from 8 for a low energy and a wide gap. First the learned potential PET-MAD-S 1.6 quenched them from the melt at about 50 K/ps, with springs to keep hot anions from pairing. r²SCAN then aged each by keeping whichever of over 100 local disturbances lowered it, and r²SCAN+rVV10 relaxed it to zero stress. Plain r²SCAN then relaxed its atoms once more. Each site is a random O atom of a cell. The film only relaxes about the defect, and isn't melted or annealed with it, so an impurity that was there during growth may be bonded otherwise. Our plane-wave PAW DFT code relaxed each charge at fixed volume and spin, first in r²SCAN (500 eV) from distorted starts and from the neighbouring charges' structures, and then in HSE06 (450 eV) from the best of those, at the k-point (¼, ¼, ¼), with Γ too for the band edges. Spin–orbit coupling and zero-point motion are left out. Charged cells have Kumagai and Oba's correction, and vertical levels that of Gake et al., both in our own code, with the film's dielectric constants from perturbation theory in r²SCAN, at Γ in one to three of its cells.", "known_error": "In our tests, mostly on vacancies, H and main-group guests in oxides and nitrides, a site's thermodynamic level in HSE06 moved by 0.05 eV in VASP at the same structures (root mean square), by 0.2 in a cell four times as large, and by 0.2 with 60% more starts, which moved a mean of six sites by 0.1. Most hardly moved, and a few by 1 eV or more. Those starts moved HSE06's vertical levels by 0.4 eV, and formation energies in both HSE06 and r²SCAN by 0.2, apart from two sites in Si₃N₄. Where we compared them, HSE06's gaps of such cells lay from about 1.5 eV under measured ones (SiO₂ and AlN) to about 1 over (Nb₂O₅), so whether a level near an edge is in a real film's gap isn't settled.", "check_against_measurements": "In HSE06, eleven vertical levels in amorphous oxides were 0.9 eV from measured absorption, photoemission and detrapping energies (root mean square), which misses our bar of 0.6, though an absorption also has the attraction that these leave out. The error in a change was 1.2 eV, against 2.1 for predicting none. HSE06's thermodynamic levels in two silicate glasses failed against redox potentials in melts: under 80% of pairs were in order, and changes were worse than predicting none. A melt compensates each charge and these cells don't, and the errors follow the defect's charge, by about 1 eV for each unit.", "definitions": "A level is the Fermi level at which two relaxed charges are equal in energy, whatever barrier lies between them. A vertical level keeps the atoms of its first charge, and has no attraction between electron and hole. Each method's edges are its own highest filled and lowest empty levels of the same cell with nothing added. They can be tail states, and they and the film's own traps can lie on the miscoordinated atoms that a fast quench leaves. U is the level at which a charge gains an electron less that at which it loses one. It is given only at sites where every carrier is on or beside the defect, so its mean needn't be the difference of the mean levels. A carrier counts as spread if under about half of it lies in a sphere of 15 atoms' volume. So small a cell can't hold a shallow, hydrogen-like state. A state with no unpaired electron is spin-restricted. Each method has its own state of each charge, which is the lowest that it found, except that one with a spread carrier has to be 0.7 eV lower to count, and one with a carrier trapped elsewhere 0.5 eV. Charges that weren't tried can be lower, as the film itself can trap further carriers. A bond is any contact within 0.45 Å of the covalent radii's sum that no third atom bridges at over 80°. Formation energies have the Fermi level at the method's own valence edge, and exchange atoms with F₂ molecules and O₂ molecules. They leave out what the glass itself gained, where undoing the defect shows a gain.", "charges_tried": ["+1", "0", "−1"], "sites": 6, "levels": [{"charges": "+1/0", "above_valence_edge_in_hse06_ev": {"mean": 4.34, "standard_deviation": 0.21, "sites": 2}, "below_conduction_edge_in_hse06_ev": {"mean": -0.51, "standard_deviation": 0.16, "sites": 2}, "above_valence_edge_by_site_in_hse06_ev": [4.49, null, 4.19, null, null, null], "above_valence_edge_in_r2scan_ev": {"mean": 3.36, "standard_deviation": 0.24, "sites": 2}, "notes_on_hse06": ["At 4 of the 6 sites there is no value, as a carrier is spread over the cell at charge 0.", "At 2 of the 6 sites it lies above the conduction edge, so charge 0 is at best metastable.", "At 2 of the 6 sites the spin changes on the atoms beside the F, and hardly on the F itself."]}, {"charges": "0/−1", "above_valence_edge_in_hse06_ev": {"mean": 3.24, "standard_deviation": 0.74, "sites": 2}, "below_conduction_edge_in_hse06_ev": {"mean": 0.59, "standard_deviation": 0.69, "sites": 2}, "above_valence_edge_by_site_in_hse06_ev": [3.76, null, 2.72, null, null, null], "above_valence_edge_in_r2scan_ev": {"mean": 2.38, "standard_deviation": 0.76, "sites": 2}, "notes_on_hse06": ["At 2 of the 6 sites the spin changes on the atoms beside the F, and hardly on the F itself.", "At 2 of the 6 sites there is no value, as a carrier is spread over the cell at charge 0.", "At 2 of the 6 sites there is no value, as a carrier is spread over the cell at charge 0 and −1.", "At 1 of the 6 sites neither charge is the lowest anywhere in the gap."]}, {"charges": "+1/−1", "above_valence_edge_in_hse06_ev": {"mean": 4.06, "standard_deviation": 0.42, "sites": 4}, "below_conduction_edge_in_hse06_ev": {"mean": -0.28, "standard_deviation": 0.45, "sites": 4}, "above_valence_edge_by_site_in_hse06_ev": [4.13, 4.4, 3.45, null, 4.28, null], "above_valence_edge_in_r2scan_ev": {"mean": 3.12, "standard_deviation": 0.42, "sites": 4}, "notes_on_hse06": ["At 3 of the 6 sites it lies above the conduction edge, so charge −1 is at best metastable.", "At 2 of the 6 sites there is no value, as a carrier is spread over the cell at charge −1."]}], "vertical_levels": [{"from_charge": "0", "to_charge": "+1", "above_valence_edge_in_hse06_ev": {"mean": 2.14, "standard_deviation": 0.49, "sites": 2}, "below_conduction_edge_in_hse06_ev": {"mean": 1.68, "standard_deviation": 0.44, "sites": 2}, "above_valence_edge_by_site_in_hse06_ev": [2.49, null, 1.8, null, null, null], "notes_on_hse06": ["At 4 of the 6 sites there is no value, as a carrier lay away from the defect, the orbital nearest the gap wasn't the defect's, the changed state wasn't found on it, or a calculation failed. The mean leaves such sites out."]}, {"from_charge": "−1", "to_charge": "0", "above_valence_edge_in_hse06_ev": {"mean": 1.55, "standard_deviation": 0.64, "sites": 3}, "below_conduction_edge_in_hse06_ev": {"mean": 2.24, "standard_deviation": 0.59, "sites": 3}, "above_valence_edge_by_site_in_hse06_ev": [2.24, 1.42, 0.99, null, null, null], "notes_on_hse06": ["At 3 of the 6 sites there is no value, as a carrier lay away from the defect, the orbital nearest the gap wasn't the defect's, the changed state wasn't found on it, or a calculation failed. The mean leaves such sites out."]}], "u_by_charge_in_hse06_ev": {"0": {"mean": -1.1, "standard_deviation": 0.53, "sites": 2}}, "states_in_hse06": [{"charge": "+1", "sites_where_it_is_the_lowest_of_the_charges_tried_somewhere_in_the_gap": 6, "sites_by_unpaired_electrons": {"0": 6}, "bonds_of_the_added_F": {"Ga": {"mean_number": 2.3, "mean_length_angstrom": 1.98}}, "formation_energy_in_hse06_ev": {"mean": -3.33, "standard_deviation": 0.32, "sites": 6}, "formation_energy_in_r2scan_ev": {"mean": -2.45, "standard_deviation": 0.29, "sites": 6}}, {"charge": "0", "sites_by_where_its_carriers_lie": {"some spread over the cell": 4, "on or beside the defect": 2}, "sites_where_it_is_the_lowest_of_the_charges_tried_somewhere_in_the_gap": 0, "sites_by_unpaired_electrons": {"1": 2}, "sites_by_element_with_most_spin": {"Ga": 2}, "spin_on_the_added_F_where_the_state_has_unpaired_electrons": {"mean": 0.08, "standard_deviation": 0.05, "sites": 2}, "bonds_of_the_added_F": {"Ga": {"mean_number": 2.5, "mean_length_angstrom": 2.04}}, "formation_energy_in_hse06_ev": {"mean": 1.34, "standard_deviation": 0.04, "sites": 2}, "formation_energy_in_r2scan_ev": {"mean": 1.22, "standard_deviation": 0.05, "sites": 2}}, {"charge": "−1", "sites_by_where_its_carriers_lie": {"on or beside the defect": 4, "some spread over the cell": 2}, "sites_where_it_is_the_lowest_of_the_charges_tried_somewhere_in_the_gap": 1, "sites_by_unpaired_electrons": {"0": 4}, "bonds_of_the_added_F": {"Ga": {"mean_number": 2.2, "mean_length_angstrom": 2.02}}, "formation_energy_in_hse06_ev": {"mean": 4.81, "standard_deviation": 0.52, "sites": 4}, "formation_energy_in_r2scan_ev": {"mean": 3.82, "standard_deviation": 0.54, "sites": 4}}], "film": {"cells": 6, "atoms_in_a_cell": {"Ga": 42, "O": 63}, "atoms_of_all_its_cells_by_number_of_bonds_in_r2scan": {"Ga": {"4": 111, "5": 120, "6": 21}, "O": {"2": 10, "3": 322, "4": 46}}, "density_in_r2scan_rvv10_g_per_cm3": 5.35, "static_dielectric_constant_in_r2scan": 11.3, "electronic_dielectric_constant_in_r2scan": 3.55, "gap_in_hse06_ev": 3.75, "gap_in_r2scan_ev": 2.55, "cells_found_to_trap_one_hole_stably_with_nothing_added_in_hse06": "6 of 6", "level_of_that_hole_above_valence_edge_in_hse06_ev": {"mean": 0.84, "standard_deviation": 0.19, "sites": 6}, "cells_found_to_trap_one_electron_stably_with_nothing_added_in_hse06": "0 of 6"}, "run_times": ["a batch of r²SCAN relaxations in our DFT code, 65 runs (105 atoms): 14 to 605 s each on 16 vCPUs (AMD EPYC).", "a batch of r²SCAN single points in our DFT code, 6 runs (105 atoms): 9 to 13 s each on 16 vCPUs (AMD EPYC).", "a batch of HSE06 relaxations in our DFT code, 32 runs (2 to 105 atoms): 12 to 1,062 s each on 16 vCPUs (AMD EPYC).", "a batch of HSE06 single points in our DFT code, 10 runs (105 atoms): 29 to 327 s each on 16 vCPUs (AMD EPYC)."]}